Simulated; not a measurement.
{"step": "CH3C(CH)CHC(CH2)CH3* → CH3C(CH)CHC(CH)CH3* + H*", "face": "Ru(10-15)", "about": "Part of a network of reactions for the thermal atomic layer deposition of Ru on itself. The slab was cut from the crystal at rev-vdW-DF2's lattice (a = 2.711, c = 4.276 Å), and is 7.2 Å thick, with its lowest 50% of atoms held. It has narrow (0001) terraces, between steps of both close-packed sorts. In rev-vdW-DF2's tests of this slab with Cl, CO and an adatom, a finer k-mesh than the energies' moved an energy of adsorption by up to 0.01 eV (0.6%), a wider cell (where the site was the same) by 0.01 eV (0.6%), and more held layers by 0.13 eV (7.0%), where the percentages are of those energies' mean size.", "method": "Plane-wave PAW DFT in our DFT code. rev-vdW-DF2 made the structures and vibrations, from starts that learned potentials proposed, and r²SCAN+rVV10, optB88-vdW and RPBE are single points on those structures. optB88-vdW is close kin to rev-vdW-DF2, so their agreement shows little, and RPBE has no dispersion, so it binds large fragments too weakly. A star marks what is adsorbed. Each fragment is alone in its cell on a clean face, where a film that grows is crowded and rough. Energies are electronic, with no zero-point energy unless they say so. The slab is Ru80, with its lowest 40 atoms held, in a cell of 1.35 nm² by 25 Å, with a dipole correction. Its k-mesh is 2×2 shifted for structures and 3×3 for energies, which are extrapolated from a Gaussian smearing of 0.2 eV. Each energy had a search for lower electronic states. rev-vdW-DF2's also tested for a magnet, and the other methods have spin only where it found one. Wavenumbers are with the slab held still, so by the reduced mass the stretch of a bond to one of its atoms is too low, by up to about half where that atom is much the lighter. Reactants and products are each at their lowest found, and apart, from runs that aren't among those timed here. Atoms count as bonded within 1.22 times the sum of their covalent radii plus 0.1 Å, and hollows of different stacking aren't told apart.", "search": "The learned potential PET-MAD began 18 scans and 40 guesses with the bonds half made, and refined the lowest, which it also tried at 24 other places. Another learned potential climbed from 32 copies of the lowest tops. DFT tried 4 of the lowest paths, and a lower one may exist. Moves between sites and conformers are taken to be faster than the step. One calculator jumped between all these structures, which is the likely cause of any warning on its trajectory's energy.", "known_errors": ["Against 15 barriers of small molecules on Ru, Rh, Ir and NiAl, derived from measurements (three are those of functionals that match molecular beams, one of them RPBE), the mean absolute error was 0.41 eV (46% of the mean size) in rev-vdW-DF2, 0.50 (55%) in r²SCAN+rVV10, 0.35 (39%) in optB88-vdW and 0.16 (18%) in RPBE. On average rev-vdW-DF2 put the 7 from the gas 0.56 eV (77%) too low, the 5 splittings on the surface 0.29 eV (31%) too low and the 3 recombinations 0.28 eV (22%) too high. In rev-vdW-DF2, 29 differences between them of over 0.2 eV (0.87 on average) were 58% off, and 86% had the right sign. So rev-vdW-DF2 missed our pass mark (0.2 eV and 25%, with differences under 50% off and 85% right in sign). RPBE met it. Trends between faces are barely tested. No measured case had a halogen, a precursor or a large ligand, or was on Mo or a silicide.", "A random 162 steps were searched again on PET-MAD alone, about three times as hard and from another seed. In rev-vdW-DF2 its top was over 0.1 eV lower (about 14% of a typical barrier) in 24, and that much higher in 11. Only 10 of the lower ones were converged saddles that lead to the products, and those were at most 0.5 eV lower.", "As a test of the program alone, VASP made r²SCAN+rVV10 single points on the same structures for 1099 steps of smaller fragments without spin. Its barriers differed from our DFT code's by a mean 0.004 eV (0.6% of their mean size), and by at most 0.03."], "outcome": "The top is a saddle that was converged on DFT's forces, with a negative curvature along its mode. DFT relaxations from its two sides gave the structures before and after it. Those could stop at 0.05 eV/Å, so either may be a shelf and no true minimum.", "top_above_the_reactants_eV": {"rev-vdW-DF2": 0.34, "r²SCAN+rVV10": 0.37, "optB88-vdW": 0.32, "RPBE": 0.32, "range": "0.05 eV, 15% of their mean size (0.05 eV without RPBE)"}, "reaction_energy_eV": {"rev-vdW-DF2": -0.36, "r²SCAN+rVV10": -0.39, "optB88-vdW": -0.4, "RPBE": -0.4, "range": "0.04 eV, 10% of their mean size (0.04 eV without RPBE)", "signs": "agree"}, "rates": {"about": "By transition-state theory, at kT/h over the highest in free energy of the top and the two sides, with no tunnelling, diffusion or count of equivalent paths. Where two fragments meet, a constant is per site, and is to be multiplied by both coverages. The adsorbate's atoms vibrate harmonically on a rigid slab, with imaginary modes and those under 50 cm⁻¹ raised to that, which understates the entropy of what is loosely bound.", "°C": [200, 300, 400], "forward": {"rev-vdW-DF2_zero_point_change_to_the_top_eV": -0.05, "rev-vdW-DF2_prefactor_over_the_top_at_300_°C_per_s": "4.8e+12", "log10_rate_constant_per_s": {"rev-vdW-DF2": [9.5, 10.1, 10.5], "r²SCAN+rVV10": [9.2, 9.8, 10.3], "optB88-vdW": [9.7, 10.2, 10.6], "RPBE": [9.8, 10.3, 10.7], "range": [0.6, 0.5, 0.4], "range_without_RPBE": [0.5, 0.4, 0.3]}}, "backward": {"rev-vdW-DF2_zero_point_change_to_the_top_eV": 0.0, "rev-vdW-DF2_prefactor_over_the_top_at_300_°C_per_s": "6.6e+12", "log10_rate_constant_per_s": {"rev-vdW-DF2": [5.3, 6.6, 7.6], "r²SCAN+rVV10": [4.6, 6.1, 7.1], "optB88-vdW": [5.1, 6.5, 7.4], "RPBE": [5.1, 6.5, 7.5], "range": [0.7, 0.5, 0.5], "range_without_RPBE": [0.7, 0.5, 0.5]}}}, "in_rev-vdW-DF2": {"apart": {"CH3C(CH)CHC(CH2)CH3*": "C to 3 Ru; H to 1 Ru; C to 1 Ru (×2); C to 2 Ru (×2)", "CH3C(CH)CHC(CH)CH3*": "C to 2 Ru; C to 1 Ru (×3); C to 3 Ru", "H*": "H to 2 Ru"}, "along_the_path": {"before": {"eV_against_the_top_on_the_structures_mesh": -0.3, "parting_C11–H13_Å": 1.15, "bonded": "C to 3 Ru; C to 1 Ru (×3); C to 2 Ru; H to 1 Ru"}, "top": {"eV_against_the_top_on_the_structures_mesh": 0.0, "parting_C11–H13_Å": 1.59, "bonded": "C to 3 Ru; C to 1 Ru (×3); C to 2 Ru; H to 1 Ru"}, "after": {"eV_against_the_top_on_the_structures_mesh": -0.63, "parting_C11–H13_Å": 2.67, "bonded": "C to 3 Ru; C to 1 Ru (×3); C to 2 Ru; H to 2 Ru"}}, "at_the_top": {"bonds_to_the_slab_Å": {"C1–Ru(s)": [2.04, 2.18, 2.41], "C3–Ru(s)": [2.34], "C8–Ru(s)": [2.25], "C10–Ru(s)": [2.19], "C11–Ru(s)": [2.11, 2.2], "H13–Ru(s)": [1.66]}, "own_bonds_Å": {"C1–C3": 1.42, "C3–C4": 1.51, "C3–C8": 1.47, "C8–C10": 1.44, "C10–C11": 1.42, "C10–C14": 1.51}, "bader_charge_e": -0.68, "bader_charges_e": {"C1": -0.34, "C3": -0.05, "C4": 0.01, "C8": -0.11, "C10": -0.07, "C11": -0.26, "C14": 0.03}, "work_function_eV": {"clean": 4.87, "with_it": 4.29}, "d_band_centre_of_the_bonded_atoms_when_clean_eV": -1.43, "largest_move_of_a_slab_atom_Å": 0.13, "wavenumbers_cm-1": "836i 71 129 132 167 184 216 237 262 288 330 368 399 436 472 537 572 590 651 763 844 879 888 905 967 983 1001 1011 1063 1121 1191 1242 1326 1329 1344 1356 1409 1410 1422 1427 1433 1811 2674 2834 2922 2931 2968 2980 3016 3029 3034", "structure_Å": "C1 0.00 0.00 0.94; H2 0.58 0.93 1.20; C3 0.52 -1.19 1.50; C4 1.86 -1.20 2.20; H5 2.52 -0.40 1.80; H6 1.73 -1.02 3.28; H7 2.37 -2.17 2.08; C8 -0.34 -2.35 1.80; H9 0.19 -3.19 2.25; C10 -1.76 -2.31 2.06; C11 -2.57 -1.42 1.30; H12 -3.65 -1.49 1.47; H13 -2.46 0.15 1.49; C14 -2.37 -3.31 3.00; H15 -3.41 -3.53 2.73; H16 -1.80 -4.26 3.01; H17 -2.36 -2.91 4.03; Ru(s) 0.19 1.56 -0.89; Ru(s) 0.48 -1.17 -0.84; Ru(s) -1.80 0.02 -0.03; Ru(s) -1.51 -2.77 -0.08"}}, "run_times": ["a search for a fragment's poses with the learned potential PET-MAD (97 atoms): 929 s on 16 vCPUs (AMD EPYC).", "a search for a step's saddles with the learned potential PET-MAD (97 atoms): 2,090 s on 16 vCPUs (Intel Xeon).", "rev-vdW-DF2 search for a saddle and its ends in our DFT code, with the learned potential PET-MAD choosing the steps, 2 runs (97 atoms): 503 to 808 s each on 16 vCPUs (AMD EPYC).", "rev-vdW-DF2 relaxation of a slab in our DFT code (80 atoms): 45 s on 16 vCPUs (AMD EPYC).", "rev-vdW-DF2 single point on a slab in our DFT code, with a search for lower electronic states, 3 runs (80 to 97 atoms): 31 to 785 s each on 16 vCPUs (AMD EPYC, Intel Xeon).", "r²SCAN+rVV10 single point on a slab in our DFT code, with a search for lower electronic states, 2 runs (80 to 97 atoms): 170 to 511 s each on 16 vCPUs (AMD EPYC, Intel Xeon).", "optB88-vdW single point on a slab in our DFT code, with a search for lower electronic states, 2 runs (80 to 97 atoms): 45 to 90 s each on 16 vCPUs (AMD EPYC).", "RPBE single point on a slab in our DFT code, with a search for lower electronic states, 2 runs (80 to 97 atoms): 39 to 104 s each on 16 vCPUs (AMD EPYC, Intel Xeon).", "searches for saddles and their ends with a learned potential, and not DFT (97 atoms): 22 s on one shared H100.", "rev-vdW-DF2 force constants of an adsorbate by finite differences in our DFT code, 3 runs (97 atoms): 1,214 to 1,412 s each on 16 vCPUs (AMD EPYC, Intel Xeon)."]}